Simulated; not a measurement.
{"material": "P6₃/mmc Ru(0001) on Fm-3m Ni(111)", "family": "joints between two conductors", "design": {"substrate": "Ni", "film": "Ru", "fit": 1}, "method": "One abrupt interface between two stoichiometric slabs in vacuum, at 0 K, with the film strained to the substrate. Indices are on the axes of each space group's standard setting. Each crystal was relaxed beforehand in r²SCAN+rVV10 in VASP. The learned potential PET-MAD ranked its faces and endings, and with D3 chose the arrangement, and but for magnetic metals and some other magnets set the film's thinning and inner displacements and each slab's far face, which DFT holds as they are. r²SCAN+rVV10 in our DFT code (PAW, 480 eV, dipole correction) relaxed up to 6 Å on each side of the interface, and the same atoms of each slab alone, for up to three pairs of endings. The values are those of the pair with the highest work of separation less the cost of its two cuts, which is the potential's less what the bare slabs gain in DFT.", "check_against_measurements": {"summary": "The works were compared with published values for 30 pairs. The 6 pairs of solid elements, whose values rest on estimated surface energies, were 0.27 J/m² off (root mean square), but the 24 of a metal on a carbide, nitride or boride, mostly measured as liquid drops and then raised by 28% (the median by which the solid metals' calculated surface energies exceed their liquids' measured surface tensions), were 1.3 J/m² too high on average, and their differences hardly beat predicting none (1.15 against 1.26 J/m²). The work functions of 41 faces, nearly all of elements, were 0.31 eV off, and 0.11 eV too low on average. Works between other compounds, and the distance, are unchecked. About a fifth of the library was added after this comparison: most of its magnets, ordered alloys and semimetals, every crystal of over 24 atoms, and those with Pr, Nd or a noble gas.", "properties": {"work of separation": {"bar": "missed, with an error in a change of 1.18 J/m², against a bar of 0.45 and 1.44 for predicting no change", "least_change_taken_as_resolved": "1.45 J/m²"}, "contact potential": {"bar": "missed, with an error in a change of 0.41 eV, against a bar of 0.30 and 0.82 for predicting no change", "least_change_taken_as_resolved": "0.45 eV"}}}, "warnings": ["Nothing tests how far the two crystals would react in time, or whether this interface could be grown. Other faces, endings or oxygen contents can give very different values."], "substrate": {"formula": "Ni", "space_group": "Fm-3m", "lattice_lengths_A": [3.469, 3.469, 3.469], "face": "(111)", "cells_in_the_ending": 1, "outer_planes_before_relaxing": "Ni, Ni at 2.0 Å", "bare_work_function_eV": 4.98}, "film": {"formula": "Ru", "space_group": "P6_3/mmc", "lattice_lengths_A": [2.699, 2.699, 4.267], "face": "(0001)", "cells_in_the_ending": 1, "outer_planes_before_relaxing": "Ru, Ru at 2.1 Å", "note": "The lattice lengths are the unstrained crystal's, and the bare levels the strained film's.", "bare_work_function_eV": 4.92}, "fit": "3 cells of Ru(0001) on 4 of Ni(111), with [01-10] along [10-1], in 20.8 Å² and 42 atoms; the film is strained by +4.9% and +4.9% in the plane and −2.4% along its normal", "values": {"work_of_separation_J_per_m2": 4.75, "shortest_distance_across_A": 2.4, "contact_potential_eV": -0.05}, "standard_errors": {}, "definitions": {"work_of_separation_J_per_m2": "The energy to part the interface into two relaxed slabs, with the film still strained.", "shortest_distance_across_A": "The shortest distance between an atom of the substrate and one of the film.", "contact_potential_eV": "The film's work function less the substrate's, on the bare faces that join."}, "search": ["the learned potential PET-MAD, with D3's dispersion, relaxed 32 placings, and has a work of separation of 5.05 J/m² for this one", "Ru ends, before relaxing and in one cell of its face, in Ru, Ru at 2.1 Å", "in the search, ferromagnetic Ni kept its bulk's structure throughout"], "other_endings": [], "bonding": "shortest distance across 2.40 Å (Ru–Ni, the film's atom first); contacts within 1.17 times their covalent radii and 0.7 Å of both atoms' shortest: Ru–Ni 57.6 per nm² at 2.40–3.02 Å", "structure": {"cell_A": [[4.906, 0.0, 0.0], [-2.453, 4.249, 0.0], [0.0, 0.0, 35.84]], "symbols": "Ni Ni Ni Ni Ni Ni Ni Ni Ni Ni Ni Ni Ni Ni Ni Ni Ni Ni Ni Ni Ni Ni Ni Ni Ru Ru Ru Ru Ru Ru Ru Ru Ru Ru Ru Ru Ru Ru Ru Ru Ru Ru", "substrate_atoms": 24, "positions_from_the_learned_potential_A": [[1.23, 0.71, 6.7], [0.0, 1.42, 8.71], [0.0, 0.0, 10.71], [1.23, 0.71, 12.71], [-0.0, 1.42, 14.72], [0.0, 0.0, 16.72], [-0.0, 2.83, 6.7], [-1.23, 3.54, 8.71], [-1.23, 2.12, 10.71], [-0.0, 2.83, 12.71], [-1.23, 3.54, 14.72], [-1.23, 2.12, 16.72], [3.68, 0.71, 6.7], [2.45, 1.42, 8.71], [2.45, -0.0, 10.71], [3.68, 0.71, 12.71], [2.45, 1.42, 14.72], [2.45, -0.0, 16.72], [2.45, 2.83, 6.7], [1.23, 3.54, 8.71], [1.23, 2.12, 10.71], [2.45, 2.83, 12.71], [1.23, 3.54, 14.72], [1.23, 2.12, 16.72], [4.08, 1.41, 29.14], [3.27, 2.83, 27.15], [4.08, 1.41, 25.05], [3.26, 2.83, 22.99], [4.07, 1.44, 20.9], [3.2, 2.92, 18.87], [1.63, 2.83, 29.14], [0.81, 4.24, 27.15], [1.63, 2.83, 25.05], [0.82, 4.24, 22.99], [1.61, 2.8, 20.9], [3.37, 0.0, 18.87], [-0.82, 4.24, 29.14], [0.81, 1.41, 27.15], [-0.82, 4.24, 25.05], [0.81, 1.41, 22.99], [-0.79, 4.24, 20.9], [0.76, 1.31, 18.87]], "relaxed_positions_A": [[1.23, 0.71, 6.7], [0.0, 1.42, 8.71], [0.0, 0.0, 10.71], [1.23, 0.7, 12.71], [0.02, 1.42, 14.71], [-0.01, 0.0, 16.74], [0.0, 2.83, 6.7], [-1.23, 3.54, 8.71], [-1.23, 2.12, 10.71], [-0.0, 2.83, 12.71], [-1.24, 3.52, 14.71], [-1.19, 2.06, 16.71], [3.68, 0.71, 6.7], [2.45, 1.42, 8.71], [2.45, 0.0, 10.71], [3.68, 0.71, 12.71], [2.45, 1.42, 14.71], [2.37, 0.01, 16.71], [2.45, 2.83, 6.7], [1.23, 3.54, 8.71], [1.23, 2.12, 10.71], [2.44, 2.83, 12.71], [1.21, 3.56, 14.71], [1.26, 2.2, 16.71], [4.08, 1.42, 29.14], [3.27, 2.84, 27.15], [4.08, 1.42, 25.06], [3.26, 2.83, 22.97], [4.07, 1.44, 20.91], [3.21, 2.92, 18.89], [1.63, 2.84, 29.14], [0.81, 4.25, 27.15], [1.63, 2.83, 25.06], [0.82, 4.25, 22.97], [1.62, 2.81, 20.91], [3.37, -0.0, 18.89], [-0.82, 4.25, 29.14], [0.81, 1.42, 27.15], [-0.82, 4.25, 25.06], [0.8, 1.4, 22.97], [-0.8, 4.25, 20.91], [0.75, 1.31, 18.89]], "largest_force_eV_per_A": 0.022}, "run_times": ["structure search with the learned potential PET-MAD and D3 (42 atoms): 93 s on 16 vCPUs (AMD EPYC).", "r²SCAN+rVV10 relaxation of a slab in our DFT code, 3 runs (18 to 42 atoms): 34 to 254 s each on 16 vCPUs (AMD EPYC, Intel Xeon).", "r²SCAN+rVV10 single point of a slab in our DFT code, 3 runs (18 to 42 atoms): 18 to 254 s each on 16 vCPUs (AMD EPYC, Intel Xeon)."]}